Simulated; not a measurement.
{"formula": "V2MnB2", "space_group": "Immm", "property": "magnetic ground state among collinear orders", "method": {"name": "r²SCAN", "program": "dft", "known_error": "On metals of V to Ni other than oxides and halides in our tests, it told rightly whether a magnet has a net moment or is an antiferromagnet in 82 of 96, made strong magnets' net moments 14% too large on average, and gave moments to 13 of 22 that have no magnetic order. Its competing phases and elements may have used any of our builds. Put on one zero, their energies agreed within 0.13 meV per atom in nine of ten, but about one magnetic run in fifty ended in another state."}, "notes": ["The moments are spins alone, and a site's is that within a sphere whose radius is about 0.4 of its atom's shortest bond.", "Plain r²SCAN's moments in the antiferromagnetic metals that we tested were about right where the measured ones are large, but 1 to 2 μB too high where those are about 2 μB or less. Plain r²SCAN also gives moments, small or large, to many metals that have no magnetic order."], "caution": "Some of these results are doubtful; see the notes after them.", "structure": {"cell": {"a": 3.086, "b": 4.574, "c": 6.766}, "sites": [["V", "4i", 0, 0, 0.2907], ["Mn", "2b", 0, 0.5, 0.5], ["B", "4g", 0, 0.3099, 0]], "relaxed_in": "r²SCAN", "starting_structure": "a guess, made by putting other elements into a known structure and scaling its cell"}, "values": {"magnetic_order": "antiferromagnetic", "kind_of_order_is_decided_in_this_method": true, "net_moment_μB_per_formula_unit": 0.0, "site_moments_μB": {"V": [0.36, -0.36], "Mn": [1.79, -1.79], "B": [0.04, -0.04]}, "list_of_orders": [{"order": "the ground state's order (spins opposed in none of the Mn–Mn pairs at 3.06 Å, all at 4.36 Å and none at 4.58 Å)", "energy_meV_per_magnetic_atom": -9.0}, {"order": "spins opposed in none of the Mn–Mn pairs at 3.06 Å, half at 4.36 Å and none at 4.58 Å", "energy_meV_per_magnetic_atom": -5.2}, {"order": "parallel spins (1.4 μB on Mn)", "energy_meV_per_magnetic_atom": 0}, {"order": "spins opposed in none of the Mn–Mn pairs at 3.06 Å, half at 4.36 Å and all at 4.58 Å (1.4 μB on Mn)", "energy_meV_per_magnetic_atom": 7.6}, {"order": "spins opposed in all of the Mn–Mn pairs at 3.06 Å, half at 4.36 Å and none at 4.58 Å (1.2 μB on Mn)", "energy_meV_per_magnetic_atom": 102}]}, "ground_state": {"method": "r²SCAN", "program": "dft", "energy_above_hull_meV_per_atom": 118}, "notes_on_the_results": {"notes": ["By their coarse meshes of k-points, the list's energies can be several meV off.", "Another structure of this formula, one from Alexandria in space group P4/mbm, lies 71 meV per atom below the crystal.", "Spins are parallel out to 3.09 Å, and opposed in all of the Mn–Mn pairs at 4.37 Å and in none at 4.57 Å. The spins form alternating (001) layers, 3.4 Å apart.", "This is the lowest state found from 13 collinear starts. The list's distances and energies, per Mn, are from rougher runs with fewer k-points, on the structure relaxed from parallel spins. With the two compared states relaxed and with the full k-points, this state lies 17.9 meV per Mn below parallel spins. The list leaves out further states, from +46 up."]}}